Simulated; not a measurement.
{"formula": "Cs2TlMoCl6", "space_group": "Fm-3m", "property": "effective masses", "method": {"name": "r²SCAN+U+rVV10 without spin–orbit coupling or phonons, as the bare bands' conductivity masses, averaged over each edge's carriers at 300 K", "program": "The DFT code and BoltzTraP2 26.3.1"}, "notes": ["The distance to the next band is the least at one k-point, among the states within 0.1 eV of the edge.", "The masses are averaged over magnetic domains.", "Spin–orbit coupling on its heavy atoms can change the masses markedly.", "The moments are held in their order, which a real crystal may have lost at 300 K. Another order, even of nearly the same energy, can halve or double a heavy mass.", "These masses can depend strongly on the U, and with the same U two codes differed by a quarter in one of our tests. Real carriers in such a crystal may hop as small polarons, which are left out.", "The remaining notes are on the crystal's structure and ground state.", "r²SCAN+U+rVV10 can choose the wrong magnetic order, or give one to a crystal that really has none."], "caution": "Some of these results are doubtful; see the notes after them.", "values": {"electron_mass_mₑ": 1.4, "electron_density_of_states_mass_mₑ": 6.1, "effective_density_of_conduction_states_at_300_K_per_cm3": 3.8e+20, "distance_to_the_next_conduction_band_of_its_spin_eV": 0.0, "hole_mass_mₑ": 4.8, "hole_density_of_states_mass_mₑ": 5.9, "effective_density_of_valence_states_at_300_K_per_cm3": 3.6e+20, "distance_to_the_next_valence_band_of_its_spin_eV": 0.0}, "structure": {"cell": {"a": 10.876}, "sites": [["Cs", "8c", 0.25, 0.25, 0.25], ["Tl", "4a", 0, 0, 0], ["Mo", "4b", 0.5, 0.5, 0.5], ["Cl", "24e", 0.2735, 0, 0]], "relaxed_in": "r²SCAN+U+rVV10 (U = 2.7 eV on Mo)", "starting_structure": "a calculated one from the Alexandria database"}, "ground_state": {"method": "r²SCAN+U+rVV10", "program": "dft", "energy_above_hull_meV_per_atom": 9, "magnetic_order": "antiferromagnetic"}, "notes_on_the_results": {"notes": ["Two bands of one spin meet at the conduction bottom, to within 5 meV.", "HSE06 puts a band edge in another valley, so the masses may differ from these.", "The magnetic cell is twice as large as the crystal's primitive cell. That folds the bands, so the next band can be the same one, brought from another wavevector.", "The remaining notes are on the crystal's structure and ground state.", "The gap in r²SCAN+U+rVV10 may be too narrow, but a U on Mo or W can also open a gap in a crystal that is really a metal."], "on_the_method": {"known_error": "We have no test on magnets or on bands as narrow as its holes', whose masses depend strongly on the functional and the U, and whose real carriers often hop as small polarons."}}, "run_times": {"this_property": ["r²SCAN+U+rVV10 single point with band energies, 6 runs (20 atoms, 64 k-points, spin-polarised): from 19 s (bands at 16 k-points) to 3.6 min (bands at 320 k-points) on 16 vCPUs (Intel Xeon), summing to 12 min.", "BoltzTraP2, band interpolation and Boltzmann transport (20 atoms, 14 bands, 522 irreducible k-points): 12 s on 4 vCPUs (AMD EPYC).", "Together these used 3.3 vCPU-hours."]}}